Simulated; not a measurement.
{"formula": "SrZrPt2", "space_group": "P4/mmm", "property": "orbital make-up of the electronic states", "method": {"name": "r²SCAN, with Löwdin's projections of the states", "program": "our DFT code", "known_error": "In our tests on 61 crystals, our DFT code and VASP agreed within 0.05 eV on a centre and 1 point on a share nine times in ten, but another choice of orbitals often changes a share by 10 to 60% of itself, and typically moves a centre by 0.1 eV, or by 0.3 for an early metal's d and 0.7 for a metal's p."}, "notes": ["Our DFT code projects the states on free atoms' orbitals, made orthogonal by Löwdin's method, and our own script averages over energy, so counts and shares are approximate.", "A shell's centre is the mean energy of the middle 80% of its filled states, over all its element's atoms, and its marks are the means around their 10% and 90% points. Its count includes its share of the bonds, so a formally empty shell has one too.", "Energies are from the Fermi level, and states are counted down to −12 eV, or −17 for Zr 4d. A shell may have gaps between its marks, so its centre is a mean and needn't be a level. Weight in a distant band can pull a mark far out, and the centre too.", "Densities of states are of both spins, and are converged to about 5%, except beside narrow peaks and in dips. Those at the Fermi level are averaged over about 0.1 eV, so beside a steep edge they take in its tail.", "The rest of the states lies in shells that aren't named, such as most elements' outer s, or in no orbital, as between the atoms. Most metals' empty p shells aren't projected on, so their neighbours' counts and shares take in part of that weight.", "The empty d shell of Sr is projected on for the shares, and not for the counts.", "The d shell of Sr is wide enough to take in part of the neighbours' states, so its weight at the Fermi level can be too high.", "These states are calculated without spin–orbit coupling, which would split Pt 5d."], "structure": {"cell": {"a": 3.422, "c": 7.439}, "sites": [["Sr", "1a", 0, 0, 0], ["Zr", "1b", 0, 0, 0.5], ["Pt", "2h", 0.5, 0.5, 0.3061]], "relaxed_in": "r²SCAN", "starting_structure": "a calculated one from the Alexandria database"}, "values": {"filled_shells": {"Zr 4d": {"electrons_per_atom": 3.0, "centre_eV": -3.25, "lower_mark_eV": -5.3, "upper_mark_eV": -0.3}, "Pt 5d": {"electrons_per_atom": 9.1, "centre_eV": -3.41, "lower_mark_eV": -4.8, "upper_mark_eV": -2.0}}, "states_at_the_fermi_level_per_eV_per_atom": 0.51, "mean_states_per_eV_per_atom_in_ranges_from_the_fermi_level": {"−1.5 to 0 eV": 0.42, "−0.3 to 0 eV": 0.62, "0 to 0.3 eV": 0.47, "0 to 1.5 eV": 0.7}, "shares_at_the_fermi_level_percent": {"Zr 4d": 41, "Sr 4d": 19, "Pt 5d": 18, "the rest": 23}, "states_at_the_fermi_level_per_eV_per_atom_of_its_element": {"Sr 4d": 0.39, "Zr 4d": 0.83, "Pt 5d": 0.18}}, "ground_state": {"method": "r²SCAN", "program": "our DFT code", "energy_above_hull_meV_per_atom": 67, "magnetic_order": "none"}, "notes_on_the_results": {"notes": ["Within 1.5 eV of the Fermi level the density of states, per eV and atom and averaged over about 0.1 eV, is highest (1.16) at +1.35 eV. Within 1.5 eV of the Fermi level it is lowest (0.18) at −1.10 eV."]}, "run_times": {"this_property": ["Our DFT code, r²SCAN single point with density of states, 2 runs (4 atoms, 500 k-points, 3,249-point k-mesh for the density of states): 38 s each on 4 vCPUs (Intel Xeon).", "Of these, the runs added for the analysis of the shells (methods run: r²SCAN) used 2.5 vCPU-minutes.", "Of these, the runs added for the analysis of the Fermi level (methods run: r²SCAN) used 2.5 vCPU-minutes.", "A calculation may also rest on runs that weren't added for it."]}}